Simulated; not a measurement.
{"formula": "LiBF4", "space_group": "P3_121", "property": "Seebeck coefficient against doping and temperature", "of": {"carriers": "electrons"}, "method": {"name": "Boltzmann equation at a constant relaxation time, on HSE06's bands with spin–orbit coupling, as our own script fitted them to its levels and r²SCAN's", "program": "The DFT code and BoltzTraP2 26.3.1", "known_error": "In our only tests with gaps over 1 eV in r²SCAN, on three oxides and TiCoSb, whose gaps reach 2.2 eV, it fell short of all 14 measured coefficients, typically by a third. Our checks add no k-points between the lines that a note describes, so a value can occasionally be off by several times what they show, above all where many bands cross near an edge, as in a supercell."}, "notes": ["Each mass is that of one parabolic band with as many electrons and the same conductivity or Seebeck coefficient.", "The values without an axis are for grains of all orientations side by side.", "While one sign of carrier conducts, the coefficient depends on how the relaxation time changes with energy, and not on its length. The second set of values has scattering in proportion to the density of states, which in doped crystals missed measurements by more, nearly always falling short, and sometimes had the wrong sign.", "The highest power factor is sought among the dopings of 10¹⁷ to 10²¹ per cm³ that give the coefficient the carriers' own sign, and leave the Fermi level within 0.5 eV of the gap.", "Doping only moves the Fermi level in the static crystal's bands, which is crude at 10²¹ per cm³. Phonon drag and polarons are left out, and whether the crystal can be so doped or so heated isn't calculated.", "The remaining notes are on the crystal's structure and ground state.", "The gap of a halide in r²SCAN is typically 25 to 35% too narrow, by our tests."], "values": {"net_doping_per_cm3": [1e+18, 1e+19, 1e+20, 1e+21], "seebeck_coefficient_microvolt_per_K": {"300 K": [-450, -256, -94, -21], "600 K": [-540, -343, -159, -43], "900 K": [-592, -395, -204, -64]}, "seebeck_coefficient_with_scattering_by_density_of_states_microvolt_per_K": {"300 K": [-407, -215, -66, -10], "600 K": [-495, -299, -122, -25], "900 K": [-547, -350, -164, -39]}, "seebeck_coefficient_by_axis_microvolt_per_K": {"a": {"300 K": [-450, -256, -94, -22], "600 K": [-540, -343, -160, -44], "900 K": [-593, -396, -206, -65]}, "c": {"300 K": [-451, -256, -94, -20], "600 K": [-540, -343, -159, -40], "900 K": [-590, -393, -202, -62]}}, "conductivity_over_relaxation_time_1e18_per_ohm_m_s": {"300 K": [0.039, 0.39, 3.9, 34], "600 K": [0.039, 0.39, 3.8, 34], "900 K": [0.038, 0.38, 3.8, 34]}, "conductivity_over_relaxation_time_by_axis_1e18_per_ohm_m_s": {"a": {"300 K": [0.039, 0.39, 3.9, 36], "600 K": [0.038, 0.38, 3.8, 36], "900 K": [0.038, 0.38, 3.8, 36]}, "c": {"300 K": [0.039, 0.39, 3.9, 30], "600 K": [0.039, 0.39, 3.8, 31], "900 K": [0.038, 0.38, 3.7, 32]}}, "fermi_level_above_the_conduction_band_bottom_eV": {"300 K": [-0.07, -0.01, 0.1, 0.49], "600 K": [-0.2, -0.07, 0.08, 0.48], "900 K": [-0.34, -0.16, 0.05, 0.47]}, "conductivity_mass_in_electron_masses": {"300 K": [0.72, 0.72, 0.73, 0.83], "600 K": [0.73, 0.73, 0.74, 0.82], "900 K": [0.74, 0.74, 0.75, 0.82]}, "seebeck_mass_in_electron_masses": {"300 K": [0.72, 0.72, 0.72, 0.71], "600 K": [0.72, 0.72, 0.72, 0.72], "900 K": [0.72, 0.72, 0.72, 0.73]}, "highest_power_factor_over_relaxation_time_1e10_W_per_m_K2_s": {"300 K": 3.6, "600 K": 9.9, "900 K": 18}, "doping_at_that_power_factor_per_cm3": {"300 K": 6e+19, "600 K": 1e+20, "900 K": 3e+20}, "seebeck_coefficient_at_that_power_factor_microvolt_per_K": {"300 K": -128, "600 K": -133, "900 K": -137}, "gap_of_these_bands_eV": 10.85}, "structure": {"cell": {"a": 4.815, "c": 10.917}, "sites": [["Li", "3a", 0.4557, 0, "1/3"], ["B", "3b", 0.45, 0, "5/6"], ["F", "6c", 0.0889, 0.6628, 0.2657], ["F", "6c", 0.1529, 0.7418, 0.7983]], "relaxed_in": "r²SCAN", "starting_structure": "a measured one from the Crystallography Open Database"}, "ground_state": {"method": "r²SCAN", "program": "dft", "energy_above_hull_meV_per_atom": 5, "magnetic_order": "none"}, "notes_on_the_results": {"notes": ["The bands are r²SCAN's, corrected by a fit to HSE06's own levels at 37 k-points. Near the edges the fit misses a point that is left out of it by about 1 meV, on average.", "The bands have a gap of 10.85 eV, against a gap of 9.42 eV in r²SCAN with spin–orbit coupling.", "Within 0.3 eV of their bottom, the conduction bands have minima at Γ (one valley).", "The sums count the calculated bands' states within 1.2 eV of the band edges, with BoltzTraP2's limit on the Fermi function's argument (fd._FD_XMAX) set to 60. For the second set, our script finds the mean squared velocity at each energy in bins of 0.005 meV, on up to eight randomly shifted k-meshes.", "BoltzTraP2 interpolated the bands from 174 k-points that symmetry leaves distinct, and misses further points near the edges by about 1 meV. The crystal's lattice planes lie up to 10.9 Å apart, so each k-point near a band edge was put on a line of 12 across the zone, at right angles to those planes. As a check, the sums were repeated with lines of half as many, and with a Fourier series that is smoother from one line to the next, each time with other random shifts. That changes the given tables of Seebeck coefficients and conductivities by 5% or less, with a coefficient's size taken as at least 86 μV/K and at most 500.", "The remaining notes are on the crystal's structure and ground state.", "The crystal lies 5 meV per atom above another structure of this formula, one from our own calculations in space group Cmcm."]}, "run_times": {"this_property": ["r²SCAN+SOC single point with band energies, 4 runs (18 atoms, 75 k-points): from 9 s (bands at 3 k-points) to 29 s (bands at 67 k-points) on 16 vCPUs (AMD EPYC), summing to 70 s.", "Gaussian-process model of a hybrid's correction to the bands, 3 runs: 1 s each on 4 vCPUs (AMD EPYC), summing to 3 s.", "HSE06+SOC single point with band energies, 2 runs (18 atoms, 36 k-points, light settings): 3.3 min (bands at 12 k-points) and 4.5 min (bands at 18 k-points) on 16 vCPUs (AMD EPYC).", "r²SCAN+SOC single point with band energies (18 atoms, 75 k-points, bands at 119 k-points): 2.6 min on 16 vCPUs (Intel Xeon).", "BoltzTraP2, band interpolation and Boltzmann transport, 3 runs (18 atoms, 38 bands): from 93 s (174 irreducible k-points) to 1.7 min (99 irreducible k-points) on 4 vCPUs (AMD EPYC), summing to 4.9 min.", "BoltzTraP2, band interpolation and search for valleys (18 atoms, 38 bands, 61 irreducible k-points): 4 s on 4 vCPUs (AMD EPYC).", "Together these used 3.4 vCPU-hours."]}}